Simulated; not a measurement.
{"material": "amorphous SiO₂/largely crystalline HfO₂ with an oxide layer of 75% Zr and 25% Hg", "family": "dipole layers between amorphous silica and largely crystalline hafnia", "design": {"dopant": "Zr", "codopant": "Hg", "share": 25}, "added_cations_1e14_per_cm2": {"Hg": 1.81, "Zr": 5.44}, "method": "Learned potentials made this structure. NEP89 quenched the two films, and PET-MAD relaxed them, and then, with every mass set to 25 u, melted the middle of the stack at 5000 K, held it at 3200 K for 4.5 ps, cooled it to 1400 K in 9 ps and then to 100 K, and relaxed it. r²SCAN at 500 eV (PAW, Γ point, dipole correction) then relaxed it for up to 12 steps, towards 0.12 eV/Å. Atoms tagged 0 stayed where the potentials put them, and those tagged 2 moved as one body. The undoped stacks' and crystalline oxides' values were calculated beforehand in the DFT code, with the same PAW files. A threshold shift is the vacuum step of a blank, which is the same stack with a layer of HfO₂, less this stack's.", "check_against_measurements": "This method missed its check: for six elements, differences between mean shifts were 0.32 V off, where 0.25 was allowed and predicting no change gives 0.44. That supports a large change's direction, and not its size. The other quantities are unchecked. No measured shift was compared for Hg. No measured shift was compared for Zr.", "limits": "There is no silicon channel, gate metal or fixed charge, and the layer was put at the interface by hand. The potentials have no explicit long-range electrostatics. PET-MAD's energies favour large dipoles more than r²SCAN's do, so it probably exaggerates differences between layers. The slab's free faces can set its gap. The melt's height is fixed by an assumed volume for each oxide, which the added thickness mostly repeats.", "note": "This is one small glass. Its step scatters from glass to glass by 0.6 to 1.2 V, depending on the layer, so only the mean of many is a prediction. A state's shares are as the DFT code divides it among the atoms, and another division would give other shares.", "zero_of_the_shifts": "The blank only adds HfO₂ to HfO₂, which should shift nothing, yet its vacuum step lies 0.26 ± 0.05 V from that of the stack with no layer, for an unknown cause. So the zero of these shifts is unsure by about that much, and those from the blank were mostly more negative than the measured ones.", "threshold_shift_of_all_cells_V": {"mean": -0.465, "standard_error": 0.078, "cells": 104, "mean_from_the_stack_with_no_layer": -0.166}, "left_out_of_the_mean_because": "the gap was under 0.2 eV", "r2SCAN": {"vacuum_step_hafnia_less_silica_eV": -1.307, "slab_gap_eV": 0.036, "highest_filled_state_shares": {"O": 0.95, "Si": 0.0, "Hf": 0.05, "Zr": 0.0, "Hg": 0.01}, "lowest_empty_state_shares": {"O": 0.73, "Si": 0.01, "Hf": 0.01, "Zr": 0.02, "Hg": 0.23}, "threshold_shift_V": -0.555, "largest_force_left_eV_per_angstrom": 0.088, "dopants": {"Hg": {"effective_coordination_number": 1.55, "oxygen_bond_angstrom": 2.202, "share_of_its_oxygens_on_Si": 0.67, "share_of_its_oxygens_on_Hf": 0.33}, "Zr": {"effective_coordination_number": 5.24, "oxygen_bond_angstrom": 2.067, "share_of_its_oxygens_on_Si": 0.44, "share_of_its_oxygens_on_Hf": 0.56}}, "Si_O_Si_bridges": 40, "oxygens_on_one_Si": 16, "O_O_bonds": 0}, "structure_from_the_learned_potentials": {"cell_angstrom": [10.5, 10.5, 29.0], "elements": "O O O O Si O Si O O O O O Si O O Si Si Si O Si Si O O O Si O Si O O Si O O O Si O O O O O Si Si O O Si O O O O O Si Si O O O O O O Si Si O Si O O O Si Si O O Si O O Si O Hf Hf O O O O O O O O O O O O Hf O O Hf Hf O O O Hf Hf O O Hf O Hf Hf O Hf Hf Hf Hf O O Hf O Hf O O O O O O O O O O Hf O O O O Hf Hf Hf Hf O O O O Hf O Hf O O Hf O O O O O O Zr O Zr Zr O Zr Zr O Hg O O O Zr O Hg O O O", "tags": "0100111100100001010001101111000100100000111011001000101111110001101011012121122222111221122212221112111211211122221211112111212221121222222121111111111111111111111111", "positions_angstrom": [[7.958, 3.794, 7.576], [6.138, 8.327, 9.922], [5.118, 6.359, 5.276], [9.864, 5.05, 6.025], [2.912, 9.646, 9.522], [0.793, 2.774, 9.65], [5.928, 4.081, 11.12], [8.31, 0.952, 12.652], [9.252, 0.925, 7.727], [0.346, 1.408, 5.594], [4.459, 2.161, 18.078], [6.62, 9.999, 7.59], [1.799, 3.466, 8.538], [5.679, 4.941, 7.364], [5.818, 0.955, 5.417], [3.1, 7.37, 17.375], [1.825, 1.175, 6.272], [6.845, 7.164, 10.888], [1.164, 7.209, 6.483], [4.845, 2.131, 5.967], [5.746, 4.946, 5.732], [6.244, 3.686, 9.597], [6.723, 2.858, 11.835], [1.703, 10.051, 6.277], [3.076, 4.562, 10.966], [4.772, 7.824, 12.385], [6.008, 8.268, 13.36], [5.998, 9.86, 13.639], [5.318, 7.782, 7.605], [0.31, 5.913, 7.057], [3.46, 8.271, 5.931], [4.402, 3.886, 11.606], [8.858, 8.914, 8.756], [5.643, 9.071, 8.539], [2.977, 8.744, 10.834], [2.117, 8.838, 8.356], [7.311, 4.863, 5.267], [4.976, 3.59, 5.215], [1.847, 2.175, 7.56], [2.095, 8.552, 6.757], [9.416, 7.487, 9.354], [0.826, 1.51, 11.943], [7.962, 0.997, 10.041], [9.296, 1.217, 6.098], [5.178, 3.638, 15.845], [3.044, 3.953, 9.432], [4.357, 10.012, 8.857], [9.771, 6.56, 8.082], [8.174, 6.741, 10.078], [6.4, 3.652, 8.049], [5.002, 7.804, 6.005], [8.697, 2.614, 5.522], [0.128, 7.556, 10.398], [8.28, 0.032, 5.548], [10.365, 0.186, 9.949], [9.208, 3.108, 11.451], [6.226, 5.678, 11.236], [9.0, 0.075, 9.094], [8.033, 1.969, 11.422], [3.317, 6.157, 10.816], [6.719, 10.214, 5.952], [3.318, 1.574, 5.694], [5.481, 2.404, 7.478], [1.787, 4.255, 11.89], [0.962, 1.309, 10.344], [8.514, 4.124, 6.079], [2.359, 0.607, 9.929], [6.064, 8.851, 5.328], [6.808, 3.529, 16.008], [7.24, 7.838, 12.32], [1.253, 4.799, 7.789], [3.332, 7.47, 11.767], [6.384, 2.364, 21.961], [8.077, 9.388, 19.835], [7.848, 2.361, 23.354], [7.712, 7.514, 20.361], [0.678, 10.439, 17.406], [1.13, 5.864, 21.964], [1.131, 9.368, 21.961], [1.133, 2.367, 21.97], [9.106, 9.377, 21.763], [3.895, 7.618, 23.72], [2.762, 8.042, 15.964], [10.258, 4.064, 16.201], [0.067, 2.196, 14.258], [6.701, 4.11, 23.783], [3.858, 9.378, 21.764], [0.255, 1.757, 16.299], [8.95, 0.791, 16.243], [3.893, 4.116, 23.73], [5.271, 7.612, 22.254], [7.853, 5.861, 23.352], [7.503, 6.386, 18.271], [1.456, 7.617, 23.773], [9.109, 2.365, 21.771], [5.265, 0.614, 22.253], [9.453, 5.847, 15.79], [5.025, 0.646, 20.098], [7.767, 1.048, 19.55], [0.015, 0.617, 22.256], [5.148, 4.026, 20.208], [6.093, 5.672, 19.611], [4.354, 9.141, 19.434], [6.706, 7.612, 23.779], [0.838, 4.297, 18.015], [9.585, 9.29, 16.254], [7.853, 9.366, 23.35], [3.413, 2.019, 19.79], [2.578, 0.207, 19.548], [6.308, 9.511, 18.792], [2.603, 5.864, 23.35], [6.38, 9.363, 21.964], [2.602, 2.365, 23.358], [9.141, 4.116, 23.727], [10.232, 2.537, 18.179], [1.449, 0.614, 23.782], [5.048, 7.469, 20.196], [0.136, 7.581, 15.396], [10.374, 4.332, 19.99], [7.831, 4.452, 19.839], [9.14, 0.614, 23.728], [10.499, 7.736, 20.144], [2.529, 3.652, 19.07], [9.138, 6.222, 19.586], [6.698, 0.614, 23.779], [2.021, 3.023, 16.643], [3.891, 0.617, 23.726], [1.452, 4.118, 23.785], [0.018, 7.617, 22.251], [8.854, 2.741, 19.622], [0.823, 9.599, 19.184], [0.017, 4.114, 22.259], [5.25, 5.341, 17.803], [9.108, 5.867, 21.767], [9.145, 7.618, 23.72], [3.86, 5.862, 21.767], [2.602, 9.369, 23.348], [3.858, 2.369, 21.772], [5.265, 4.11, 22.258], [4.684, 7.828, 17.59], [6.382, 5.86, 21.968], [3.806, 3.936, 17.25], [9.262, 9.071, 18.31], [10.316, 0.477, 20.198], [9.971, 5.303, 13.734], [7.465, 5.057, 15.849], [5.93, 7.416, 14.725], [8.259, 7.605, 16.183], [1.624, 8.464, 14.412], [0.696, 10.294, 15.028], [0.133, 3.509, 12.764], [7.279, 0.583, 14.721], [7.201, 2.862, 17.49], [10.195, 0.198, 13.269], [6.396, 6.851, 16.612], [10.172, 6.0, 17.801], [3.51, 0.398, 13.706], [2.358, 7.217, 13.014], [0.501, 9.063, 12.739], [2.518, 8.26, 18.658], [6.241, 1.121, 18.144], [7.333, 2.592, 14.809], [10.267, 6.667, 12.189], [6.189, 0.332, 16.366], [8.718, 9.654, 14.41], [2.621, 5.776, 17.369]]}, "structure_after_r2SCAN": {"cell_angstrom": [10.5, 10.5, 29.0], "elements": "O O O O Si O Si O O O O O Si O O Si Si Si O Si Si O O O Si O Si O O Si O O O Si O O O O O Si Si O O Si O O O O O Si Si O O O O O O Si Si O Si O O O Si Si O O Si O O Si O Hf Hf O O O O O O O O O O O O Hf O O Hf Hf O O O Hf Hf O O Hf O Hf Hf O Hf Hf Hf Hf O O Hf O Hf O O O O O O O O O O Hf O O O O Hf Hf Hf Hf O O O O Hf O Hf O O Hf O O O O O O Zr O Zr Zr O Zr Zr O Hg O O O Zr O Hg O O O", "tags": "0100111100100001010001101111000100100000111011001000101111110001101011012121122222111221122212221112111211211122221211112111212221121222222121111111111111111111111111", "positions_angstrom": [[7.958, 3.794, 7.576], [6.135, 8.315, 9.925], [5.118, 6.359, 5.276], [9.864, 5.05, 6.025], [2.919, 9.638, 9.51], [0.791, 2.779, 9.646], [5.972, 4.067, 11.128], [8.415, 0.942, 12.636], [9.252, 0.925, 7.727], [0.346, 1.408, 5.594], [4.67, 2.194, 18.004], [6.62, 9.999, 7.59], [1.799, 3.466, 8.538], [5.679, 4.941, 7.364], [5.818, 0.955, 5.417], [3.318, 7.416, 17.287], [1.825, 1.175, 6.272], [6.87, 7.141, 10.847], [1.164, 7.209, 6.483], [4.845, 2.131, 5.967], [5.746, 4.946, 5.732], [6.274, 3.698, 9.604], [6.76, 2.829, 11.839], [1.703, 10.051, 6.277], [3.136, 4.562, 10.933], [4.79, 7.872, 12.424], [6.092, 8.258, 13.319], [6.096, 9.884, 13.588], [5.318, 7.782, 7.605], [0.31, 5.913, 7.057], [3.46, 8.271, 5.931], [4.438, 3.864, 11.6], [8.858, 8.914, 8.756], [5.643, 9.071, 8.539], [3.014, 8.742, 10.837], [2.117, 8.838, 8.356], [7.311, 4.863, 5.267], [4.976, 3.59, 5.215], [1.847, 2.175, 7.56], [2.095, 8.552, 6.757], [9.415, 7.491, 9.335], [0.912, 1.526, 11.918], [7.97, 0.992, 10.044], [9.296, 1.217, 6.098], [5.384, 3.687, 15.761], [3.063, 3.94, 9.417], [4.357, 10.012, 8.857], [9.771, 6.56, 8.082], [8.184, 6.714, 10.041], [6.4, 3.652, 8.049], [5.002, 7.804, 6.005], [8.697, 2.614, 5.522], [0.117, 7.605, 10.39], [8.28, 0.032, 5.548], [10.365, 0.198, 9.958], [9.25, 3.108, 11.447], [6.262, 5.669, 11.276], [9.003, 0.073, 9.086], [8.084, 1.961, 11.412], [3.426, 6.154, 10.773], [6.719, 10.214, 5.952], [3.318, 1.574, 5.694], [5.481, 2.404, 7.478], [1.835, 4.287, 11.847], [0.981, 1.31, 10.314], [8.514, 4.124, 6.079], [2.37, 0.601, 9.907], [6.064, 8.851, 5.328], [7.002, 3.554, 15.97], [7.289, 7.845, 12.27], [1.253, 4.799, 7.789], [3.389, 7.45, 11.736], [6.612, 2.363, 21.898], [8.322, 9.477, 19.786], [8.077, 2.36, 23.29], [7.952, 7.526, 20.238], [0.872, 10.434, 17.344], [1.359, 5.863, 21.901], [1.36, 9.367, 21.897], [1.362, 2.366, 21.907], [9.335, 9.376, 21.7], [4.123, 7.617, 23.656], [2.961, 8.118, 15.885], [10.507, 4.092, 16.112], [0.196, 2.191, 14.221], [6.929, 4.108, 23.72], [4.086, 9.377, 21.701], [0.502, 1.755, 16.236], [9.136, 0.782, 16.168], [4.122, 4.115, 23.667], [5.499, 7.611, 22.191], [8.082, 5.86, 23.289], [7.712, 6.413, 18.27], [1.684, 7.616, 23.709], [9.338, 2.364, 21.708], [5.493, 0.613, 22.19], [9.647, 5.838, 15.745], [5.246, 0.665, 20.014], [7.977, 1.071, 19.472], [0.243, 0.616, 22.192], [5.344, 4.004, 20.129], [6.285, 5.663, 19.581], [4.58, 9.155, 19.386], [6.935, 7.611, 23.716], [1.043, 4.284, 17.962], [9.774, 9.294, 16.235], [8.082, 9.365, 23.286], [3.639, 2.042, 19.731], [2.789, 0.232, 19.485], [6.551, 9.526, 18.724], [2.832, 5.863, 23.286], [6.609, 9.362, 21.901], [2.83, 2.364, 23.295], [9.369, 4.115, 23.663], [10.424, 2.542, 18.092], [1.678, 0.613, 23.719], [5.292, 7.484, 20.12], [0.294, 7.581, 15.376], [10.597, 4.327, 19.921], [8.042, 4.446, 19.776], [9.369, 0.612, 23.665], [10.728, 7.73, 20.07], [2.741, 3.67, 18.985], [9.398, 6.203, 19.543], [6.926, 0.613, 23.715], [2.224, 3.004, 16.58], [4.12, 0.616, 23.663], [1.681, 4.117, 23.721], [0.247, 7.616, 22.188], [9.082, 2.742, 19.58], [1.053, 9.602, 19.134], [0.246, 4.112, 22.195], [5.478, 5.364, 17.752], [9.336, 5.866, 21.704], [9.374, 7.617, 23.657], [4.089, 5.861, 21.704], [2.83, 9.368, 23.285], [4.086, 2.368, 21.709], [5.494, 4.109, 22.195], [4.903, 7.867, 17.496], [6.61, 5.859, 21.904], [4.029, 3.972, 17.18], [9.478, 9.088, 18.27], [10.497, 0.462, 20.118], [10.064, 5.317, 13.69], [7.672, 5.086, 15.867], [6.076, 7.436, 14.696], [8.426, 7.647, 16.173], [1.746, 8.425, 14.354], [0.916, 10.307, 14.964], [0.205, 3.514, 12.725], [7.481, 0.638, 14.707], [7.377, 2.869, 17.431], [10.337, 0.216, 13.228], [6.588, 6.894, 16.565], [10.374, 5.984, 17.747], [3.9, 0.211, 13.448], [2.419, 7.135, 12.977], [0.674, 9.092, 12.691], [2.75, 8.276, 18.59], [6.427, 1.129, 18.09], [7.565, 2.642, 14.764], [10.309, 6.656, 12.134], [6.312, 0.382, 16.275], [8.866, 9.65, 14.386], [2.864, 5.823, 17.262]]}, "run_times": ["melt and quench of 2 cells with the learned potential PET-MAD, 64 runs (166 atoms): 2,075 to 6,027 s each on 4 vCPUs (AMD EPYC, Intel Xeon).", "r²SCAN relaxation, 120 runs (166 atoms): 161 to 1,134 s each on 16 vCPUs (AMD EPYC, Intel Xeon).", "HSE06 single point, 3 runs (166 atoms): 475 to 554 s each on 16 vCPUs (AMD EPYC)."]}